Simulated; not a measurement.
{"formula": "Na3Ba2EuBiSb2", "space_group": "Amm2", "property": "Bader charges", "method": {"name": "r²SCAN+rVV10, with Bader's analysis of the density", "program": "our DFT code", "known_error": "In our tests on over 100 crystals, our DFT code's and VASP's mean charges of an element differed by 0.01 e in the median, and by about 0.3 e at most, in perchlorates, where our DFT code's match a calculation with all the electrons."}, "notes": ["A Bader charge is not an oxidation state: in a salt it's usually smaller, and in an alloy it also counts how the atoms share the space.", "Our own script averages the atoms' charges, and gives any maximum of the density on a bond between two like atoms of a non-metal or metalloid to those atoms.", "The values leave out spin–orbit coupling.", "The remaining notes are on the crystal's structure and ground state.", "r²SCAN can make the volume of a compound of divalent Eu 5% too small.", "r²SCAN puts europium's filled 4f states too high, so the real gap may be much wider than r²SCAN's.", "With spin–orbit coupling a gap in r²SCAN+rVV10 is usually too narrow, so it needn't be nearer the real one than the gap without.", "r²SCAN+rVV10 can choose the wrong magnetic order, or give one to a crystal that really has none."], "caution": "The crystal's structure or ground state is in some doubt; see the notes after the results.", "values": {"mean_charges_e": {"Na": 0.77, "Ba": 1.23, "Eu": 1.27, "Bi": -2.06, "Sb": -1.99}, "mean_basin_volumes_Å3": {"Na": 10.9, "Ba": 31.8, "Eu": 26.2, "Bi": 66.2, "Sb": 57.4}}, "structure": {"cell": {"a": 4.987, "b": 14.34, "c": 8.482}, "sites": [["Na", "2a", 0, 0, 0], ["Na", "4d", 0, 0.1212, 0.3665], ["Ba", "4e", 0.5, 0.2117, 0.0281], ["Eu", "2b", 0.5, 0, 0.6577], ["Bi", "2b", 0.5, 0, 0.2541], ["Sb", "4d", 0, 0.1597, 0.7387]], "relaxed_in": "r²SCAN+rVV10", "starting_structure": "a calculated one from the Open Quantum Materials Database"}, "ground_state": {"method": "r²SCAN+rVV10", "program": "our DFT code", "energy_above_hull_meV_per_atom": 6, "magnetic_order": "ferromagnetic", "kind_of_order_is_decided_in_this_method": false}, "notes_on_the_results": {"notes": ["The remaining notes are on the crystal's structure and ground state.", "The magnetic order is undecided, since the lowest states are too close to rank with confidence.", "The gap depends on the order: in r²SCAN+rVV10 and on the same k-points, another state, with opposed spins and no net moment, has a gap that is 0.10 eV wider."]}, "run_times": {"this_property": ["Our DFT code, r²SCAN+rVV10 single point with Bader charges (9 atoms, 144 k-points, spin-polarised): 51 s on 16 vCPUs (Intel Xeon)."]}}